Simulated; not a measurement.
{"formula": "Ti4RhC2S", "space_group": "P-6m2", "property": "electric field gradients and quadrupole couplings", "method": {"name": "r²SCAN", "program": "dft", "known_error": "In our tests on 74 crystals, 83 quadrupole couplings of various elements lay typically 10% from the measured ones, and within 25% four times in five, though small ones can be far off."}, "notes": ["The gradients are for atoms at rest. Vzz is the tensor's principal value of largest size. A coupling is the size of eQVzz/h, for the isotope's tabulated quadrupole moment Q (Stone, IAEA, INDC(NDS)-0833, 2021). A site's number counts its element's sites in the structure's order."], "caution": "Some of these results are doubtful; see the notes after them.", "structure": {"cell": {"a": 3.105, "c": 12.029}, "sites": [["Ti", "2g", 0, 0, 0.358], ["Ti", "2h", "1/3", "2/3", 0.1647], ["Rh", "1a", 0, 0, 0], ["C", "2i", "2/3", "1/3", 0.2611], ["S", "1d", "1/3", "2/3", 0.5]], "relaxed_in": "r²SCAN", "starting_structure": "a calculated one from the Open Quantum Materials Database"}, "values": {"sites": {"Ti1": {"Vzz_1e21_V_per_m2": 0.41, "asymmetry": 0.0, "Vzz_axis": "along c", "isotope": "49Ti", "quadrupole_coupling_size_MHz": 2.47, "highest_NQR_line_MHz": 0.53}, "Ti2": {"Vzz_1e21_V_per_m2": -0.43, "asymmetry": 0.0, "Vzz_axis": "along c", "isotope": "49Ti", "quadrupole_coupling_size_MHz": 2.58, "highest_NQR_line_MHz": 0.552}, "Rh": {"Vzz_1e21_V_per_m2": 15.6, "asymmetry": 0.0}, "C": {"Vzz_1e21_V_per_m2": 0.3, "asymmetry": 0.0}, "S": {"Vzz_1e21_V_per_m2": 2.9, "asymmetry": 0.0, "isotope": "33S", "quadrupole_coupling_size_MHz": 4.87, "highest_NQR_line_MHz": 2.43}}}, "ground_state": {"method": "r²SCAN", "program": "dft", "energy_above_hull_meV_per_atom": 84, "magnetic_order": "none"}, "notes_on_the_results": {"notes": ["At Rh, C and S, a coarser mesh of k-points may change the gradient by up to a quarter, or by 0.04 × 10²¹ V/m² where it is small."]}, "run_times": {"this_property": ["r²SCAN single point with electric field gradients (8 atoms, 4,732 k-points): 16 s on 16 vCPUs (Intel Xeon).", "r²SCAN single point with electric field gradients (8 atoms, 2,400 k-points): 29 s on 4 vCPUs (AMD EPYC).", "Together these used 6.2 vCPU-minutes."]}}